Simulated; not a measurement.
{"material": "Rh(001) on KTaO₃(110) (cubic perovskite structure)", "family": "metal films on oxides and halides", "design": {"metal": "Rh(001)", "substrate": "KTaO3(110)"}, "interface": "Rh(001) on KTaO₃(110) (cubic perovskite structure)", "metal_structure": "fcc", "model": "A clean film on a clean face, at 0 K. It is strained to a common cell with at least six of its atoms to a layer, and never to a smaller one or a multiple of that, even where the two lattices match, so it usually meets the face at many different sites. The work of adhesion is the work to part them, or twice the metal's surface energy if that is less. The contact angle follows from it by the Young–Dupré equation.", "method": "r²SCAN+rVV10 with PAW at 450 eV, in the DFT code. The learned potential PET-MAD searched for the face's reconstruction and the film's placing, and DFT relaxed the lowest that it found, with the ceramic's lower half held and the film's outer layers rigid. There is no dipole correction. Each material's crystal and surface energy, and an insulator's band edges, were calculated once beforehand, and aren't among this design's timed runs.", "check_against_measurements": {"summary": "The work of adhesion was compared with published wetting, mostly read at second hand (Harding 1970, Ogino 1973, Li 1992, Gladkikh 2015, and others). Nearly all is of liquid drops, whose works were divided by 0.78, the median ratio of the liquids' measured tensions to the calculated surface energies. On 46 pairs, changes were 0.73 J/m² off, against 0.84 for predicting none, but changes of substrate alone were no better than predicting none, and Fe, Co and Ni on silica came out about 1 J/m² too low. So the least change is supported only for a change of metal. A single contact angle, fitted to all pairs, does better, at 0.60. Pairs that reacted in the laboratory were left out, though some are allowed here, such as Ti on MgO. The angle was not scored, and the height and the barrier are unchecked. Three pairs that were found later, on Y₂O₃ and BaTiO₃, were missed by 0.4 to 0.6 J/m², and leave those figures nearly as they are. Only 16 of the listed crystals were compared, so the rest are unchecked, as are films of Sb, Bi and compounds.", "properties": {"work of adhesion": {"bar": "missed, with an error in a change of 0.73 J/m² where at most 0.45 was allowed, and 73% of signs right where 80% were needed", "least_change_taken_as_resolved": "0.8 J/m²"}}, "failed": {"a work of adhesion's change between two substrates": "an error in a change of 0.68 J/m², against a bar of 0.45 and 0.60 for predicting no change"}}, "warnings": ["This face is polar, so half of its outermost plane was moved to the slab's other side. A real one may be compensated otherwise.", "A barrier below about 1 eV may be no barrier at all, since r²SCAN's Fermi level stops near its own conduction edge, which lies up to 0.8 eV below HSE06's.", "There is no Hubbard U, and no spin unless the metal is a magnet, so electrons that pass to the oxide's cations are poorly described."], "work_of_adhesion_J_per_m2": 1.36, "work_to_part_J_per_m2": 1.36, "work_to_part_before_sides_relax_J_per_m2": 1.93, "work_to_part_by_PET_MAD_J_per_m2": 0.83, "given_back_as_sides_relax_J_per_m2": {"film": 0.03, "ceramic": 0.54}, "contact_angle_degrees": 124, "metal_surface_energy_J_per_m2": 3.08, "ceramic_surface_energy_mean_of_both_faces_J_per_m2": 1.57, "first_layer_above_highest_ceramic_atom_angstrom": 1.56, "first_layer_to_nearest_ceramic_atom": {"Rh–O": {"least_angstrom": 1.94, "mean_angstrom": 2.57, "film_atoms": 6, "film_atoms_near_the_least": 3, "near_means_within_angstrom": 0.35}, "Rh–K": {"least_angstrom": 3.17, "mean_angstrom": 3.44, "film_atoms": 6, "film_atoms_near_the_least": 4, "near_means_within_angstrom": 0.35}, "Rh–Ta": {"least_angstrom": 2.97, "mean_angstrom": 3.33, "film_atoms": 6, "film_atoms_near_the_least": 4, "near_means_within_angstrom": 0.35}}, "in_the_top_angstrom_of_a_cell_of_the_bare_face": "1 O and 1 K", "area_angstrom2": 44.8, "film_principal_strains": [0.0509, -0.0092], "angle_as_laid_between_film_shortest_in_plane_bond_and_face_shortest_repeat_degrees": 0.0, "k_mesh": [5, 3, 1], "ceramic_HSE06_gap_on_its_mesh_eV": 3.6, "barrier_definition": "The bulk's HSE06 conduction edge, lined up on the electrostatic potential at the slab's middle atoms, less the slab's r²SCAN+rVV10 Fermi level. The range is the span of those atoms' line-ups. That span is between single sites of a thin, relaxed slab, and isn't the mean's error. In 173 test designs the innermost atoms alone moved the mean by at most about 0.25 eV.", "bulk_HSE06_and_r2SCAN_edges_seconds_on_16_CPUs": 7, "crystals": ["KTaO₃ is indexed in Pm-3m, with a = 3.981 Å, as DFT relaxed it. It started from the Crystallography Open Database's entry 2102087, which PET-MAD relaxed first."], "structure_relaxed_by_PET_MAD": {"cell_angstrom": [[-5.63, 0.0, 0.0], [0.0, -7.962, 0.0], [0.0, 0.0, 26.7]], "elements": ["O", "O", "K", "K", "Ta", "Ta", "O", "O", "O", "O", "O", "O", "K", "K", "Ta", "Ta", "O", "O", "O", "O", "O", "O", "K", "K", "Ta", "Ta", "O", "O", "O", "O", "Rh", "Rh", "Rh", "Rh", "Rh", "Rh", "Rh", "Rh", "Rh", "Rh", "Rh", "Rh", "Rh", "Rh", "Rh", "Rh", "Rh", "Rh", "Rh", "Rh", "Rh", "Rh", "Rh", "Rh"], "positions_angstrom": [[-1.664, -1.99, 5.5], [-1.664, -5.971, 5.5], [-0.127, -3.981, 6.348], [-0.127, -7.962, 6.348], [-2.76, -1.991, 6.911], [-2.76, -5.972, 6.911], [-3.111, -3.981, 6.815], [-3.111, -7.962, 6.815], [-1.571, -1.99, 8.311], [-1.571, -5.971, 8.311], [-4.484, -1.99, 8.116], [-4.484, -5.971, 8.116], [-2.815, -3.981, 9.638], [-2.815, 0.0, 9.638], [0.0, -1.99, 9.638], [0.0, -5.971, 9.638], [0.0, -3.981, 9.638], [0.0, 0.0, 9.638], [-4.435, -1.99, 11.157], [-4.384, -5.971, 11.14], [-1.588, -1.991, 10.98], [-1.514, -5.971, 11.085], [-0.06, -3.967, 12.72], [-0.059, -7.977, 12.722], [-2.798, -1.995, 12.385], [-2.795, -5.975, 12.426], [-3.02, -3.988, 12.46], [-3.018, -7.952, 12.459], [-1.496, -1.988, 13.682], [-1.675, -5.968, 13.944], [-4.162, -7.28, 15.682], [-4.163, -4.644, 15.683], [-4.145, -9.943, 15.63], [-6.979, -7.276, 15.652], [-6.977, -4.646, 15.654], [-6.969, -9.941, 15.643], [-5.606, -8.606, 17.428], [-5.558, -5.959, 17.472], [-5.607, -3.313, 17.428], [-2.757, -8.617, 17.451], [-2.77, -5.959, 17.486], [-2.757, -3.302, 17.452], [-4.163, -7.287, 19.306], [-4.163, -4.633, 19.306], [-4.163, -9.941, 19.306], [-6.978, -7.287, 19.306], [-6.978, -4.633, 19.306], [-6.978, -9.941, 19.306], [-5.57, -8.614, 21.2], [-5.57, -5.96, 21.2], [-5.57, -3.306, 21.2], [-2.755, -8.614, 21.2], [-2.755, -5.96, 21.2], [-2.755, -3.306, 21.2]]}, "structure_relaxed_by_DFT": {"cell_angstrom": [[-5.63, 0.0, 0.0], [0.0, -7.962, 0.0], [0.0, 0.0, 26.7]], "elements": ["O", "O", "K", "K", "Ta", "Ta", "O", "O", "O", "O", "O", "O", "K", "K", "Ta", "Ta", "O", "O", "O", "O", "O", "O", "K", "K", "Ta", "Ta", "O", "O", "O", "O", "Rh", "Rh", "Rh", "Rh", "Rh", "Rh", "Rh", "Rh", "Rh", "Rh", "Rh", "Rh", "Rh", "Rh", "Rh", "Rh", "Rh", "Rh", "Rh", "Rh", "Rh", "Rh", "Rh", "Rh"], "positions_angstrom": [[-1.664, -1.99, 5.5], [-1.664, -5.971, 5.5], [-0.127, -3.981, 6.348], [-0.127, -7.962, 6.348], [-2.76, -1.991, 6.911], [-2.76, -5.972, 6.911], [-3.111, -3.981, 6.815], [-3.111, -7.962, 6.815], [-1.571, -1.99, 8.311], [-1.571, -5.971, 8.311], [-4.484, -1.99, 8.116], [-4.484, -5.971, 8.116], [-2.815, -3.981, 9.638], [-2.815, 0.0, 9.638], [0.0, -1.99, 9.638], [0.0, -5.971, 9.638], [0.0, -3.981, 9.638], [0.0, 0.0, 9.638], [-4.356, -1.991, 11.097], [-4.341, -5.972, 11.104], [-1.594, -1.991, 10.926], [-1.536, -5.972, 11.021], [-0.002, -4.006, 12.423], [-0.002, -7.937, 12.424], [-2.77, -1.99, 12.459], [-2.77, -5.971, 12.459], [-2.959, -3.994, 12.482], [-2.959, -7.949, 12.48], [-1.154, -1.99, 13.38], [-1.334, -5.972, 13.718], [-3.923, -7.279, 15.249], [-3.923, -4.659, 15.249], [-3.877, -9.95, 15.215], [-6.741, -7.306, 15.322], [-6.74, -4.631, 15.324], [-6.738, -9.95, 15.321], [-5.335, -8.62, 17.07], [-5.275, -5.969, 17.093], [-5.334, -3.318, 17.07], [-2.532, -8.619, 17.082], [-2.551, -5.969, 17.12], [-2.532, -3.318, 17.083], [-3.928, -7.296, 18.943], [-3.928, -4.642, 18.943], [-3.928, -9.95, 18.943], [-6.743, -7.296, 18.943], [-6.743, -4.642, 18.943], [-6.743, -9.95, 18.943], [-5.336, -8.623, 20.837], [-5.336, -5.969, 20.837], [-5.336, -3.315, 20.837], [-2.521, -8.623, 20.837], [-2.521, -5.969, 20.837], [-2.521, -3.315, 20.837]]}, "run_times": ["search of a film's placings with PET-MAD (54 atoms): 50 s on 16 vCPUs (AMD EPYC).", "r²SCAN+rVV10 relaxation of a slab, 5 runs (24 to 54 atoms): 16 to 346 s each on 16 vCPUs (AMD EPYC, Intel Xeon).", "r²SCAN+rVV10 levels of a slab (54 atoms): 42 s on 16 vCPUs (AMD EPYC)."]}